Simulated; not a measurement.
{"formula": "Ba2Mn2P2N", "space_group": "C2/m", "property": "band gap", "method": {"name": "HSE06, without phonons or spin–orbit coupling", "program": "dft", "known_error": "In our tests HSE06 left no gap in two magnets that are measured to have one of about 1 eV or more."}, "notes": ["The calculation keeps the crystal's symmetry, so it could miss a gap that needs orbitals or charges to order, or atoms to pair.", "The remaining notes are on the crystal's structure and ground state.", "r²SCAN can give a metal moments that are too large, or that the real one lacks, and can choose the wrong order."], "values": {"band_gap_eV": 0.0}, "structure": {"cell": {"a": 11.709, "b": 3.996, "c": 7.532, "beta": 122.07}, "sites": [["Ba", "4i", 0.4461, 0, 0.6933], ["Mn", "4i", 0.1809, 0, 0.0683], ["P", "4i", 0.1953, 0, 0.7544], ["N", "2a", 0, 0, 0]], "relaxed_in": "r²SCAN", "starting_structure": "a guess, made by putting other elements into a known structure and scaling its cell"}, "ground_state": {"method": "r²SCAN", "program": "dft", "energy_above_hull_meV_per_atom": 0, "band_gap_eV": 0.0, "magnetic_order": "antiferromagnetic"}, "run_times": {"this_property": ["HSE06 single point with band energies (14 atoms, 54 k-points, bands at 7 k-points, spin-polarised): 50 s on 16 vCPUs (AMD EPYC).", "PBEsol+U single point, 2 runs (14 atoms, 12 k-points, spin-polarised): 9 to 11 s each on 4 vCPUs (AMD EPYC).", "PBEsol+U search for the lowest filling of the orbitals (14 atoms, 12 k-points, spin-polarised, light settings): 17 s on 4 vCPUs (AMD EPYC).", "HSE06 single point (14 atoms, 54 k-points, spin-polarised): 31 s on 16 vCPUs (AMD EPYC).", "Together these used 24 vCPU-minutes."]}}